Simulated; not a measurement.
{"formula": "BaSrTiS4", "space_group": "P2_1/m", "property": "dielectric response", "method": {"name": "r²SCAN perturbation theory for the field, and r²SCAN+rVV10 finite displacements for the vibrations, at 0 K", "program": "dft"}, "notes": ["The indices and the reflectance, at normal incidence, hold well below the gap and above the vibrations, and the polarisability is by Clausius and Mossotti's relation. A single permittivity is a mean over directions, and the single index and the reflectance follow from the mean electronic permittivity. The principal indices are listed lowest first, and the birefringence is their spread.", "Tensors have x along a and y in the plane of a and b, and a Born tensor is that of the atom at its site's listed position, with a row for each direction of the field. An element's sites are numbered in the structure's order.", "The listed frequencies are harmonic, at Γ and transverse, with each degenerate set given once, and a negative one is imaginary. Stability away from Γ wasn't calculated.", "The remaining notes are on the crystal's structure and ground state.", "The gap in r²SCAN+rVV10 is typically 20 to 30% too narrow, by our tests."], "caution": "Some of these results are doubtful; see the notes after them.", "structure": {"cell": {"a": 6.799, "b": 6.709, "c": 8.652, "beta": 108.51}, "sites": [["Ba", "2e", 0.2219, 0.25, 0.4296], ["Sr", "2e", 0.2805, 0.25, 0.9515], ["Ti", "2e", 0.7203, 0.25, 0.8062], ["S", "2e", 0.902, 0.25, 0.0715], ["S", "2e", 0.9188, 0.25, 0.6399], ["S", "4f", 0.503, 0.0059, 0.2508]], "relaxed_in": "r²SCAN+rVV10", "starting_structure": "a calculated one from the Alexandria database"}, "values": {"static_permittivity": null, "electronic_permittivity": 4.9, "ionic_permittivity": null, "refractive_index": 2.21, "principal_refractive_indices": [2.189, 2.203, 2.246], "birefringence": 0.058, "reflectance_below_the_gap": 0.143, "electronic_polarisability_Å3_per_formula_unit": 25.2, "static_permittivity_tensor": null, "electronic_permittivity_tensor": [[4.84, 0, 0.03], [0, 5.05, 0], [0.03, 0, 4.81]], "born_charges_e": [{"site": "Ba", "mean": 2.86, "tensor": [[2.46, 0, 0.27], [0, 2.52, 0], [-0.1, 0, 3.59]]}, {"site": "Sr", "mean": 2.29, "tensor": [[2.69, 0, -0.46], [0, 2.32, 0], [-0.03, 0, 1.85]]}, {"site": "Ti", "mean": 2.52, "tensor": [[2.64, 0, 0.1], [0, 2.52, 0], [0.15, 0, 2.4]]}, {"site": "S1", "mean": -1.92, "tensor": [[-1.52, 0, -0.55], [0, -1.36, 0], [-0.79, 0, -2.87]]}, {"site": "S2", "mean": -2.03, "tensor": [[-2.71, 0, 0.84], [0, -1.38, 0], [1.06, 0, -2.0]]}, {"site": "S3", "mean": -1.86, "tensor": [[-1.78, -0.34, -0.1], [-0.35, -2.31, -0.15], [-0.14, -0.11, -1.49]]}], "infrared_active_frequencies_cm-1": [-11, 70, 82, 110, 122, 141, 144, 149, 152, 160, 173, 192, 204, 253, 398, 440, 460, 477], "permittivity_that_each_adds": null, "other_optical_frequencies_cm-1": [54, 65, 74, 85, 88, 102, 105, 110, 138, 145, 148, 154, 173, 186, 187, 216, 245, 398, 442, 456, 472], "highest_polar_longitudinal_frequency_cm-1": 505}, "ground_state": {"method": "r²SCAN+rVV10", "program": "dft", "energy_above_hull_meV_per_atom": 20, "magnetic_order": "none"}, "notes_on_the_results": {"notes": ["The static permittivity is too unsure to count as a result. A polar vibration, at 11i cm⁻¹, is too near zero to tell whether the crystal would distort, since for such a vibration a real frequency under 21 cm⁻¹ can't be told from an imaginary one. From the electrons and the real vibrations alone, the static permittivity would be 9.00 along b, and from 9.32 to 9.97 in the plane of a and c, with a mean of 9.43. That leaves out a polar vibration that came out imaginary or at zero, so a real crystal's value may be far higher for a field along that vibration's dipole.", "The lowest optical vibration's kinetic energy is 65% S and 33% Sr, and the highest one's 50% S and 50% Ti.", "By site, the lowest vibration's kinetic energy is 55% S1 and 33% Sr.", "The structure's symmetry forbids piezoelectricity."], "on_the_method": {"known_error": "In our tests against measurements, in r²SCAN, electronic permittivities under 5, in transition metals' compounds, were typically 10% off (4 crystals)."}}, "run_times": {"this_property": ["r²SCAN+rVV10 finite-difference Γ-point phonons with their ground state (14 atoms, 48 k-points): 2.5 min on 16 vCPUs (Intel Xeon).", "r²SCAN DFPT permittivity and Born charges with their ground state (14 atoms, 48 k-points, further k-points of its own for the field's response): 29 s on 16 vCPUs (AMD EPYC).", "Together these used 47 vCPU-minutes."]}}